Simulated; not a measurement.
{"series": "Ions by the loss of O from SeO(OH)ₙ, in the gas", "what_changes": "the number of OH ligands, n", "about": "These values are gathered from the members' own records, and the series may have further members that aren't given here. A pair of members is compared in the methods that have both. The methods disagree on it if two put it in opposite orders, each by more than any stated margin, and it's otherwise too close to tell if one is within that margin. Signs are counted likewise. A percentage is null where the mean size is within the margin. Agreement between methods doesn't show that they're right.", "quantities": [{"quantity": "the threshold at 0 K of dissociative attachment, with the electron on what is lost, in eV", "methods_and_checks": ["A threshold is the least energy that an electron has to bring for the parts at rest, with no barrier or resonance calculated, and a negative one means that the step gives out energy. Single points in PySCF, in a triple-zeta basis with diffuse functions (quadruple zeta for CCSD(T)), on ωB97X-D3(BJ) structures, with a shared spin–orbit shift and, unless the value is vertical, zero-point energy. A member may never have been made. Each ion has the lowest form that any start reached. Other isomers weren't searched for, and may lie lower. Thresholds of attachment aren't checked against measurements."], "members": [{"member": "e⁻ + SeO → Se + O⁻", "ωB97M-V": 2.81, "PBE0-D3(BJ)": 3.02, "r²SCAN-D4": 3.17, "B2GP-PLYP-D3(BJ)": 2.97, "CCSD(T)": 2.9}, {"member": "e⁻ + SeO(OH) → Se(OH) + O⁻", "ωB97M-V": 2.57, "PBE0-D3(BJ)": 2.74, "r²SCAN-D4": 2.85, "B2GP-PLYP-D3(BJ)": 2.69, "CCSD(T)": 2.71}, {"member": "e⁻ + SeO(OH)2 → Se(OH)2 + O⁻", "ωB97M-V": 2.56, "PBE0-D3(BJ)": 2.7, "r²SCAN-D4": 2.8, "B2GP-PLYP-D3(BJ)": 2.69, "CCSD(T)": 2.74}], "agreement": {"margin": 0.05, "all methods": {"on_each_member's_sign": {"agree": 3, "disagree": 0}, "on_each_pair's_order": {"agree": 2, "disagree": 0, "too_close_to_tell": 1}}, "PBE0-D3(BJ) against ωB97M-V": {"on_each_member's_sign": {"agree": 3, "disagree": 0}, "on_each_pair's_order": {"agree": 2, "disagree": 0, "too_close_to_tell": 1}, "mean_difference": 0.173, "mean_absolute_difference_as_percent_of_the_mean_size": 6.5, "mean_absolute_difference_in_changes_between_members_as_percent_of_their_mean_size": 28.0}, "r²SCAN-D4 against ωB97M-V": {"on_each_member's_sign": {"agree": 3, "disagree": 0}, "on_each_pair's_order": {"agree": 2, "disagree": 0, "too_close_to_tell": 1}, "mean_difference": 0.293, "mean_absolute_difference_as_percent_of_the_mean_size": 11.1, "mean_absolute_difference_in_changes_between_members_as_percent_of_their_mean_size": 48.0}, "B2GP-PLYP-D3(BJ) against ωB97M-V": {"on_each_member's_sign": {"agree": 3, "disagree": 0}, "on_each_pair's_order": {"agree": 2, "disagree": 0, "too_close_to_tell": 1}, "mean_difference": 0.137, "mean_absolute_difference_as_percent_of_the_mean_size": 5.2, "mean_absolute_difference_in_changes_between_members_as_percent_of_their_mean_size": 16.0}, "CCSD(T) against ωB97M-V": {"on_each_member's_sign": {"agree": 3, "disagree": 0}, "on_each_pair's_order": {"agree": 2, "disagree": 0, "too_close_to_tell": 1}, "mean_difference": 0.137, "mean_absolute_difference_as_percent_of_the_mean_size": 5.2, "mean_absolute_difference_in_changes_between_members_as_percent_of_their_mean_size": 36.0}}}, {"quantity": "the threshold at 0 K of dissociative ionisation, in eV", "methods_and_checks": ["A threshold is the least energy that an electron has to bring for the parts at rest, with no barrier or resonance calculated, and a negative one means that the step gives out energy. Single points in PySCF, in a triple-zeta basis with diffuse functions (quadruple zeta for CCSD(T)), on ωB97X-D3(BJ) structures, with a shared spin–orbit shift and, unless the value is vertical, zero-point energy. A member may never have been made. Each ion has the lowest form that any start reached. Other isomers weren't searched for, and may lie lower. The check that follows covers only the members that are marked as within it. On 16 measured thresholds of dissociative ionisation (of halomethanes, three hydrides and three carbonyls), ωB97M-V is off by a mean of 0.25 eV (2.1%), which passes the limit of 3% that was set beforehand, as do its trends."], "members": [{"member": "e⁻ + SeO → Se⁺ + O + 2 e⁻", "ωB97M-V": 13.99, "PBE0-D3(BJ)": 14.11, "r²SCAN-D4": 14.44, "B2GP-PLYP-D3(BJ)": 13.97, "CCSD(T)": 13.88}, {"member": "e⁻ + SeO(OH) → Se(OH)⁺ + O + 2 e⁻", "ωB97M-V": 13.17, "PBE0-D3(BJ)": 13.2, "r²SCAN-D4": 13.42, "B2GP-PLYP-D3(BJ)": 13.15, "CCSD(T)": 13.25}, {"member": "e⁻ + SeO(OH)2 → Se(OH)2⁺ + O + 2 e⁻", "ωB97M-V": 12.78, "PBE0-D3(BJ)": 12.74, "r²SCAN-D4": 12.9, "B2GP-PLYP-D3(BJ)": 12.79, "CCSD(T)": 12.96}], "agreement": {"margin": 0.05, "all methods": {"on_each_member's_sign": {"agree": 3, "disagree": 0}, "on_each_pair's_order": {"agree": 3, "disagree": 0}}, "PBE0-D3(BJ) against ωB97M-V": {"on_each_member's_sign": {"agree": 3, "disagree": 0}, "on_each_pair's_order": {"agree": 3, "disagree": 0}, "mean_difference": 0.0367, "mean_absolute_difference_as_percent_of_the_mean_size": 0.5, "mean_absolute_difference_in_changes_between_members_as_percent_of_their_mean_size": 13.2}, "r²SCAN-D4 against ωB97M-V": {"on_each_member's_sign": {"agree": 3, "disagree": 0}, "on_each_pair's_order": {"agree": 3, "disagree": 0}, "mean_difference": 0.273, "mean_absolute_difference_as_percent_of_the_mean_size": 2.1, "mean_absolute_difference_in_changes_between_members_as_percent_of_their_mean_size": 27.3}, "B2GP-PLYP-D3(BJ) against ωB97M-V": {"on_each_member's_sign": {"agree": 3, "disagree": 0}, "on_each_pair's_order": {"agree": 3, "disagree": 0}, "mean_difference": -0.01, "mean_absolute_difference_as_percent_of_the_mean_size": 0.1, "mean_absolute_difference_in_changes_between_members_as_percent_of_their_mean_size": 2.5}, "CCSD(T) against ωB97M-V": {"on_each_member's_sign": {"agree": 3, "disagree": 0}, "on_each_pair's_order": {"agree": 3, "disagree": 0}, "mean_difference": 0.05, "mean_absolute_difference_as_percent_of_the_mean_size": 0.9, "mean_absolute_difference_in_changes_between_members_as_percent_of_their_mean_size": 24.0}}}, {"quantity": "the threshold at 0 K of dissociative attachment, with the electron on what remains, in eV", "methods_and_checks": ["A threshold is the least energy that an electron has to bring for the parts at rest, with no barrier or resonance calculated, and a negative one means that the step gives out energy. Single points in PySCF, in a triple-zeta basis with diffuse functions (quadruple zeta for CCSD(T)), on ωB97X-D3(BJ) structures, with a shared spin–orbit shift and, unless the value is vertical, zero-point energy. A member may never have been made. Each ion has the lowest form that any start reached. Other isomers weren't searched for, and may lie lower. Thresholds of attachment aren't checked against measurements."], "members": [{"member": "e⁻ + SeO → Se⁻ + O", "ωB97M-V": 2.29, "PBE0-D3(BJ)": 2.39, "r²SCAN-D4": 2.6, "B2GP-PLYP-D3(BJ)": 2.41, "CCSD(T)": 2.33}, {"member": "e⁻ + SeO(OH) → Se(OH)⁻ + O", "ωB97M-V": 2.32, "PBE0-D3(BJ)": 2.44, "r²SCAN-D4": 2.66, "B2GP-PLYP-D3(BJ)": 2.37, "CCSD(T)": 2.33}, {"member": "e⁻ + SeO(OH)2 → Se(OH)2⁻ + O", "ωB97M-V": 3.39, "PBE0-D3(BJ)": 3.34, "r²SCAN-D4": 3.42, "B2GP-PLYP-D3(BJ)": 3.33, "CCSD(T)": 3.5}], "agreement": {"margin": 0.05, "all methods": {"on_each_member's_sign": {"agree": 3, "disagree": 0}, "on_each_pair's_order": {"agree": 2, "disagree": 0, "too_close_to_tell": 1}}, "PBE0-D3(BJ) against ωB97M-V": {"on_each_member's_sign": {"agree": 3, "disagree": 0}, "on_each_pair's_order": {"agree": 2, "disagree": 0, "too_close_to_tell": 1}, "mean_difference": 0.0567, "mean_absolute_difference_as_percent_of_the_mean_size": 3.4, "mean_absolute_difference_in_changes_between_members_as_percent_of_their_mean_size": 15.5}, "r²SCAN-D4 against ωB97M-V": {"on_each_member's_sign": {"agree": 3, "disagree": 0}, "on_each_pair's_order": {"agree": 2, "disagree": 0, "too_close_to_tell": 1}, "mean_difference": 0.227, "mean_absolute_difference_as_percent_of_the_mean_size": 8.5, "mean_absolute_difference_in_changes_between_members_as_percent_of_their_mean_size": 28.2}, "B2GP-PLYP-D3(BJ) against ωB97M-V": {"on_each_member's_sign": {"agree": 3, "disagree": 0}, "on_each_pair's_order": {"agree": 2, "disagree": 0, "too_close_to_tell": 1}, "mean_difference": 0.0367, "mean_absolute_difference_as_percent_of_the_mean_size": 2.9, "mean_absolute_difference_in_changes_between_members_as_percent_of_their_mean_size": 16.4}, "CCSD(T) against ωB97M-V": {"on_each_member's_sign": {"agree": 3, "disagree": 0}, "on_each_pair's_order": {"agree": 2, "disagree": 0, "too_close_to_tell": 1}, "mean_difference": 0.0533, "mean_absolute_difference_as_percent_of_the_mean_size": 2.0, "mean_absolute_difference_in_changes_between_members_as_percent_of_their_mean_size": 9.1}}}]}